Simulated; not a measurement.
{"formula": "MnFeSi2", "space_group": "P4/mmm", "property": "magnetic ordering temperature, exchange couplings and magnons", "method": {"name": "r²SCAN linear response, with a classical Monte Carlo", "program": "The DFT code and UppASD 6.0.2"}, "notes": ["The spins are turned slightly, with all the electrons free to relax, and the energy is mapped on E = −Σ J e·e over pairs of unit vectors, so a positive J favours parallel spins.", "The Curie–Weiss temperature is much rougher than an ordering temperature, and can have the wrong sign where couplings compete.", "A coupling's neighbours are the number of such pairs that an atom of its first site has, on average.", "The remaining notes are on the crystal's structure and ground state.", "r²SCAN puts the magnetic metals Cr, Fe and Co too low in energy beside many of their compounds, so one that has been made can seem unstable, most of all where that element is among its competing phases.", "r²SCAN can give a metal moments that are too large, or that the real one lacks, and can choose the wrong order."], "caution": "Some of these results are doubtful; see the notes after them.", "values": {"curie_temperature_K": 256, "mean_field_temperature_K": 328, "curie_weiss_temperature_K": 328, "model_keeps_the_order": true, "magnon_bandwidth_meV": 358, "spin_wave_stiffness_meV_Å2": 684, "exchange_stiffness_pJ_per_m": 4.5, "mean_spins_with_what_they_induce_μB": {"Mn": 0.69}, "chief_couplings": [{"pair": "Mn–Mn", "distance_Å": 2.75, "neighbours": 4, "J_meV": 13.5}, {"pair": "Mn–Mn", "distance_Å": 3.89, "neighbours": 4, "J_meV": 1.1}, {"pair": "Mn–Mn", "distance_Å": 5.5, "neighbours": 6, "J_meV": 3.3}, {"pair": "Mn–Mn", "distance_Å": 6.15, "neighbours": 8, "J_meV": 0.7}, {"pair": "Mn–Mn", "distance_Å": 6.15, "neighbours": 8, "J_meV": -0.6}, {"pair": "Mn–Mn", "distance_Å": 6.74, "neighbours": 8, "J_meV": 0.25}, {"pair": "Mn–Mn", "distance_Å": 7.78, "neighbours": 12, "J_meV": 0.5}]}, "structure": {"cell": {"a": 2.748, "c": 5.508}, "sites": [["Mn", "1a", 0, 0, 0], ["Fe", "1b", 0, 0, 0.5], ["Si", "2h", 0.5, 0.5, 0.251]], "relaxed_in": "r²SCAN", "starting_structure": "a calculated one from the Alexandria database"}, "ground_state": {"method": "r²SCAN", "program": "dft", "energy_above_hull_meV_per_atom": 123, "magnetic_order": "ferromagnetic"}, "notes_on_the_results": {"notes": ["In this calculation it is a metal.", "All of one atom's couplings add up to: Mn +84.9 meV. The model fades them out between 12 and 24 Å, and each sum is of the faded ones, though the chief couplings are given whole.", "In the model this order is stable against every small turn, so no spiral, canting or other order lies lower.", "Moments this small change their size as they turn, which the model leaves out, so the temperatures may be wrong by a factor of two or more.", "The magnons are from linear spin-wave theory without anisotropy. Their stiffness is the geometric mean of three principal values that run from 620 to 830 meV Å². The higher magnons would be broadened by the electrons' spin flips. The model holds these small moments at a fixed size, so its magnons may be far off.", "The response is on a k-mesh of 1,944 points, with a smearing of 0.1 eV.", "A metal's distant couplings converge slowly. In our test on 142 metals of up to 16 atoms, by the force theorem, a k-mesh 1.5 times as fine, with the couplings faded out by 36 Å, changed the mean-field temperature by a median 1%. It changed those stiffnesses and magnon speeds that we would give as values by a median 3%, and one in ten by over 14%, and it reversed the order's stability against small turns in 9 of the metals.", "The remaining notes are on the crystal's structure and ground state.", "Another structure of this formula, one from the Materials Project in space group P2_1, lies 86 meV per atom below the crystal."]}, "run_times": {"this_property": ["r²SCAN single point (4 atoms, 384 k-points, spin-polarised, light settings): 4 s on 4 vCPUs (AMD EPYC).", "r²SCAN single point with exchange couplings (4 atoms, 1,944 k-points, spin-polarised): 4.7 min on 4 vCPUs (Intel Xeon).", "UppASD, classical Heisenberg Monte Carlo temperature scan with the model's ground state and spin waves (1 spin and 696 couplings per cell, supercells of some thousands of spins): 4.3 min on 4 vCPUs (AMD EPYC).", "Together these used 36 vCPU-minutes."]}}